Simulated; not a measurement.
{"formula": "Sc3Ni4Sn2Si2", "space_group": "Immm", "property": "plasma frequency and Fermi velocity", "method": {"name": "r²SCAN", "program": "The DFT code and BoltzTraP2 26.3.1", "known_error": "In our tests on 28 metals, its plasma frequencies missed the measured ones by 13% in the median and were mostly too high, most of all in the magnets Fe and FeSn, at 1.7 and 2.6 times the measured."}, "notes": ["BoltzTraP2 interpolated the bands from 4063 irreducible k-points. The sums over the Fermi surface are at 300 K, without spin–orbit coupling. The plasma frequency is Drude's, unscreened. All electrons are taken to have one mean free path λ, which isn't calculated. Correlations that make electrons heavier are left out."], "values": {"plasma_frequency_eV": 2.62, "rms_fermi_velocity_1e5_m_per_s": 3.07, "resistivity_times_mean_free_path_1e-16_ohm_m2": 24.2, "lowest_plasma_frequency_eV": 2.21, "highest_plasma_frequency_eV": 3.25, "resistivity_times_mean_free_path_along_best_axis_1e-16_ohm_m2": 17.0, "resistivity_times_mean_free_path_along_worst_axis_1e-16_ohm_m2": 32.6}, "structure": {"cell": {"a": 3.924, "b": 6.699, "c": 13.305}, "sites": [["Sc", "2a", 0, 0, 0], ["Sc", "4j", 0.5, 0, 0.3648], ["Ni", "8l", 0, 0.305, 0.3106], ["Sn", "4h", 0, 0.2064, 0.5], ["Si", "4i", 0, 0, 0.2187]], "relaxed_in": "r²SCAN", "starting_structure": "a calculated one from the Open Quantum Materials Database"}, "ground_state": {"method": "r²SCAN", "program": "dft", "energy_above_hull_meV_per_atom": 38, "magnetic_order": "none"}, "notes_on_the_results": {"notes": ["The plasma frequency is 3.25 eV along a, 2.26 along b and 2.21 along c, with a root mean square of 2.62. On their own k-mesh, these sums have 0.44 states per eV and atom at the Fermi level.", "The resistivity times λ is 17.0 × 10⁻¹⁶ Ω m² along a, 29.2 along b and 32.6 along c, with a harmonic mean of 24.2."]}, "run_times": {"this_property": ["r²SCAN single point with band energies, 13 runs (11 atoms, 240 k-points): from 9 s (bands at 77 k-points) to 33 s (bands at 320 k-points) on 16 vCPUs (AMD EPYC), summing to 4.5 min.", "BoltzTraP2, band interpolation and Boltzmann transport, 4 runs (11 atoms): from 3 s (6 bands, 77 irreducible k-points) to 17 s (7 bands, 1,483 irreducible k-points) on 4 vCPUs, summing to 28 s.", "BoltzTraP2, band interpolation and Boltzmann transport (11 atoms, 7 bands, 4,063 irreducible k-points): 56 s on 32 vCPUs (AMD EPYC).", "Together these used 1.7 vCPU-hours."]}}